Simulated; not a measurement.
{"formula": "K2MgZn2Se4", "space_group": "C2/m", "property": "band gap", "method": {"name": "HSE06, without phonons or spin–orbit coupling, but for the values that name the coupling", "program": "dft", "known_error": "In our tests on 150 semiconductors to which it gave 1 to 4 eV, HSE06 missed the measured gap by 0.3 eV on average, and was up to about 1 eV too narrow in ionic ones."}, "notes": ["Coordinates of k are in the reciprocal axes of the conventional cell."], "values": {"band_gap_eV": 2.95, "gap_type": "indirect", "valence_top_at": "zone-boundary point k = (0.5, 0.5, 0)", "conduction_bottom_at": "Γ", "least_direct_gap_eV": 3.02, "least_direct_gap_at": "Γ", "band_gap_with_spin_orbit_eV": 2.93}, "structure": {"cell": {"a": 15.407, "b": 3.964, "c": 7.649, "beta": 108.75}, "sites": [["K", "4i", 0.1236, 0, 0.5439], ["Mg", "2a", 0, 0, 0], ["Zn", "4i", 0.3283, 0, 0.019], ["Se", "4i", 0.2082, 0, 0.1869], ["Se", "4i", 0.4816, 0, 0.2268]], "relaxed_in": "r²SCAN+rVV10", "starting_structure": "a calculated one from the Alexandria database"}, "ground_state": {"method": "r²SCAN+rVV10", "program": "dft", "energy_above_hull_meV_per_atom": 0, "band_gap_eV": 2.49, "magnetic_order": "none"}, "notes_on_the_results": {"notes": ["The gap with spin–orbit coupling is HSE06's, less the 0.02 eV that the coupling takes from the gap in r²SCAN on this structure.", "In r²SCAN the coupling makes the gap direct."]}, "run_times": {"this_property": ["HSE06 single point with band energies (9 atoms, 48 k-points, bands at 2 k-points): 26 s on 16 vCPUs (Intel Xeon).", "r²SCAN single point, 2 runs (9 atoms): 8 s (48 k-points) and 22 s (200 k-points) on 4 vCPUs (Intel Xeon).", "r²SCAN single point with band energies (9 atoms, 48 k-points, bands at 109 k-points): 6 s on 16 vCPUs (AMD EPYC).", "r²SCAN single point with band energies (9 atoms, 48 k-points, bands at 27 k-points): 6 s on 4 vCPUs (AMD EPYC).", "r²SCAN+SOC single point with band energies (9 atoms, 48 k-points, with a search for the band edges over many further k-points): 8 s on 16 vCPUs (AMD EPYC).", "Together these used 13 vCPU-minutes.", "Of these, the runs added for a study of the band edges with spin–orbit coupling (methods run: r²SCAN, r²SCAN+SOC) used 6.1 vCPU-minutes.", "A calculation may also rest on runs that weren't added for it."]}}